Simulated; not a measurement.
{"formula": "C20H14Cl6Hg3N4", "space_group": "P-1", "property": "relaxed structure and formation energy", "method": {"name": "r²SCAN+rVV10", "program": "dft", "known_error": "On molecular and organic crystals with hydrogen in our tests, none with a Hubbard U, it put 14 formation energies 0.1 eV per atom below their measured enthalpies, and made volumes 5% too small, on average. Its competing phases and elements may have used any of our builds. Put on one zero, their energies agreed within 0.13 meV per atom in nine of ten, but about one magnetic run in fifty ended in another state."}, "notes": ["The values with spin–orbit coupling rest on a further run, with no atom moved. All the others leave it out.", "The hull is built from a list of measured and predicted phases of these elements, in the same method. Most of those were relaxed by a learned potential and then loosely by DFT, which in a few left the potential's cell as it was.", "The formation energy leaves out zero-point energy, which matters with so much hydrogen.", "An organic compound can lie far above the hull and still keep, since its bonds change only over high barriers.", "The groups are judged by their atoms' distances, and leave out bonds to metals.", "A label such as Hg1 counts that element's sites, in the structure's order.", "Our list of phases has no other structure of this formula, so none was compared.", "The gap in r²SCAN+rVV10 is typically 20 to 30% too narrow, by our tests."], "structure": {"cell": {"a": 7.413, "b": 8.23, "c": 10.598, "alpha": 97.63, "beta": 98.84, "gamma": 98.98}, "sites": [["Hg", "1a", 0, 0, 0], ["Hg", "2i", 0.36, 0.7739, 0.8744], ["C", "2i", 0.1381, 0.6106, 0.3119], ["C", "2i", 0.1503, 0.7403, 0.4161], ["C", "2i", 0.1893, 0.462, 0.334], ["C", "2i", 0.2123, 0.7203, 0.5409], ["C", "2i", 0.2543, 0.4372, 0.4609], ["C", "2i", 0.2663, 0.569, 0.5663], ["C", "2i", 0.3083, 0.2874, 0.4896], ["C", "2i", 0.3705, 0.2727, 0.6154], ["C", "2i", 0.3802, 0.4093, 0.7138], ["C", "2i", 0.4491, 0.3933, 0.8472], ["N", "2i", 0.329, 0.5513, 0.6895], ["N", "2i", 0.471, 0.5168, 0.9395], ["H", "2i", 0.0876, 0.6289, 0.2142], ["H", "2i", 0.1081, 0.856, 0.396], ["H", "2i", 0.179, 0.3614, 0.2545], ["H", "2i", 0.2193, 0.8189, 0.6214], ["H", "2i", 0.3011, 0.1864, 0.4108], ["H", "2i", 0.4147, 0.1604, 0.6418], ["H", "2i", 0.4809, 0.2727, 0.8657], ["Cl", "2i", 0.0931, 0.6779, 0.9651], ["Cl", "2i", 0.1194, 0.0487, 0.8094], ["Cl", "2i", 0.387, 0.038, 0.1702]], "relaxed_in": "r²SCAN+rVV10", "before_relaxation": {"source": "a measured one from the Crystallography Open Database", "space_group": "P-1", "cell": {"a": 7.636, "b": 8.386, "c": 10.506, "alpha": 97.13, "beta": 97.26, "gamma": 99.75}, "sites": [["Hg", "1a", 0, 0, 0], ["Hg", "2i", 0.3608, 0.7697, 0.8747], ["C", "2i", 0.142, 0.612, 0.3136], ["C", "2i", 0.1568, 0.737, 0.4174], ["C", "2i", 0.185, 0.465, 0.3359], ["C", "2i", 0.2196, 0.7197, 0.5409], ["C", "2i", 0.2533, 0.4417, 0.4621], ["C", "2i", 0.2673, 0.57, 0.5662], ["C", "2i", 0.3017, 0.2908, 0.4893], ["C", "2i", 0.3632, 0.2802, 0.6146], ["C", "2i", 0.3759, 0.4131, 0.7137], ["C", "2i", 0.4457, 0.3972, 0.8478], ["N", "2i", 0.3302, 0.5541, 0.6916], ["N", "2i", 0.4707, 0.5173, 0.9375], ["H", "2i", 0.1021, 0.6277, 0.2296], ["H", "2i", 0.1232, 0.8355, 0.4016], ["H", "2i", 0.1697, 0.3797, 0.2673], ["H", "2i", 0.2311, 0.8057, 0.6083], ["H", "2i", 0.2916, 0.2029, 0.4237], ["H", "2i", 0.3974, 0.1841, 0.6352], ["H", "2i", 0.4718, 0.2975, 0.8666], ["Cl", "2i", 0.1013, 0.6811, 0.9662], ["Cl", "2i", 0.1086, 0.0452, 0.8084], ["Cl", "2i", 0.3975, 0.0417, 0.1689]]}}, "values": {"formation_energy_eV_per_atom": -0.12, "energy_above_hull_meV_per_atom": 275, "cohesive_energy_eV_per_atom": 4.72, "band_gap_eV": 1.9, "gap_is_direct": false, "least_direct_gap_eV": 1.99, "density_g_per_cm3": 3.0, "volume_Å3_per_atom": 13.25, "magnetic_order": "none", "formation_energy_with_spin_orbit_eV_per_atom": -0.119, "band_gap_with_spin_orbit_eV": 1.89, "least_direct_gap_with_spin_orbit_eV": 1.96, "covalent_groups_of_non_metals_per_formula_unit": {"C20H14N4": 1}, "dimensions_of_bonding": 1, "is_polar": false, "nearest_neighbours_Å": {"C–H": 1.08, "C–N": 1.29, "C–C": 1.37, "Hg–Cl": 2.38}, "neighbours": {"Hg1": "6 Cl (2 at 2.38, 2 at 2.83 and 2 at 3.09 Å, the nearest two 180° apart)", "Hg2": "3 Cl (1 at 2.39, 1 at 2.40 and 1 at 3.17 Å) and 2 N at 2.46 and 2.53 Å [1 more Cl at 3.53 Å]", "C1, C2, C3, C4, C7 and C8": "1 H at 1.08 to 1.09 Å and 2 C at 1.37 to 1.41 Å (C–C–C 119 to 121°)", "C5": "3 C (2 at 1.41 and 1 at 1.43 Å)", "C6 and C9": "1 N at 1.33 to 1.35 Å and 2 C at 1.41 to 1.46 Å", "C10": "1 H at 1.09 Å, 1 N at 1.29 Å and 1 C at 1.46 Å (N–C–C 121°)", "N1": "2 C at 1.33 and 1.35 Å (120° apart) and 1 Hg at 2.46 Å", "N2": "1 C at 1.29 Å, 1 N at 1.37 Å (C–N–N 115°) and 1 Hg at 2.53 Å", "H1, H2, H3, H4, H5, H6 and H7": "1 C at 1.08 to 1.09 Å", "Cl1 and Cl2": "2 Hg (1 at 2.38 to 2.40 and 1 at 2.83 to 3.17 Å) (85 to 92° apart)", "Cl3": "2 Hg at 2.39 and 3.09 Å (119° apart)"}, "shortest_distances_of_other_pairs_Å": {"Hg–C": 3.28, "Hg–Hg": 3.79}, "lowest_mixture_of_other_formulas": [{"formula": "NH4Cl", "space_group": "P-43m", "share_of_atoms": 0.447, "formation_energy_eV_per_atom": -0.706, "structure_is_from": "the Materials Project"}, {"formula": "C", "share_of_atoms": 0.425}, {"formula": "HgCl", "space_group": "I4/mmm", "share_of_atoms": 0.106, "formation_energy_eV_per_atom": -0.738, "structure_is_from": "the Materials Project"}, {"formula": "N2", "space_group": "P4_2/mnm", "share_of_atoms": 0.011, "formation_energy_eV_per_atom": -0.047, "structure_is_from": "the Materials Project"}, {"formula": "Hg", "share_of_atoms": 0.011}], "energy_above_that_mixture_meV_per_atom": 275}, "measured": ["Measured at an unlisted temperature: a = 7.636 Å, b = 8.386 Å, c = 10.506 Å, α = 97.13°, β = 97.26° and γ = 99.75° (Suresh et al., Organic letters, 2010; COD 1503281). The relaxed volume is 4.2% smaller. In the measured cell, the relaxed fractional coordinates put every atom but H within 0.10 Å of its measured place, and every H within 0.27 Å. A measured place of H is often rough, above all where it was found with X-rays, which hardly see H and put it too near the atom that it is bonded to.", "Measured: volume 13.84 Å³/atom (293 K, diffraction)."], "notes_on_the_results": {"notes": ["DFT reaches this structure both by itself and after a learned potential has taken the relaxation's first steps. No distortion of lower symmetry was looked for, except any that an order of spins or orbitals brings, so the crystal may be unstable against one.", "Through its 6 Cl, Hg1 shares edges with 2 Hg, and corners with 2 Hg (Hg–Cl–Hg 119°). Through its 2 N and 3 Cl, Hg2 shares an edge with 1 Hg, and a corner with 1 Hg (Hg–Cl–Hg 119°). That count leaves out C.", "The strongest bonds, judged by their lengths, form chains, and the shortest contact between those is H–Cl at 2.73 Å. Between atoms other than H it is Hg–Cl at 3.09 Å.", "The formation energy is relative to solid Hg, graphite, N₂ molecules, H₂ molecules and Cl₂ molecules.", "No moments survive from a start with parallel spins.", "The band gap is indirect, from the zone-boundary point k = (0, 0, 0.5) to the zone-boundary point k = (0.5, −0.5, 0). The least direct gap lies at the zone-boundary point k = (0.5, −0.5, 0). Here k is in the reciprocal axes of the conventional cell."]}, "run_times": {"relaxation_and_ground_state": ["The learned potential PET-MAD, first guess at the structure, which DFT may not use (47 atoms): 39 s on 4 vCPUs (AMD EPYC).", "r²SCAN+rVV10 single point, 3 runs (47 atoms): from 17 s (12 k-points) to 34 s (18 k-points, spin-polarised) on 16 vCPUs (Intel Xeon), summing to 75 s.", "r²SCAN+rVV10 relaxation, 4 runs (47 atoms): from 18 s (18 k-points, 2 steps) to 80 s (72 k-points, 2 steps) on 16 vCPUs (Intel Xeon), summing to 3.0 min.", "r²SCAN+rVV10 single point with band energies, 2 runs (47 atoms, 18 k-points): 37 s (bands at 81 k-points) and 44 s (bands at 59 k-points) on 16 vCPUs (Intel Xeon).", "r²SCAN+rVV10+SOC single point with band energies (47 atoms, 12 k-points, bands at 12 k-points): 36 s on 16 vCPUs (Intel Xeon).", "Together these used 1.7 vCPU-hours."]}}